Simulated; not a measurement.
{"title": "Selective deposition: a molecule's loss from a full layer of CF₃C₂H₄SH [3,3,3-trifluoropropanethiol] on bare Ru(0001), by heat", "notation": "A star marks what is bound to the surface. Where an atom or a bond is called the face's, it may be the layer's.", "scope": "Only a few sorts of loss were searched, and “the by-product” is whatever leaves the layer. The molecule's going back as it came isn't among them. What a scission leaves on the metal wasn't followed further. No other isomer of what leaves was searched.", "series": [{"series": "Selective deposition: a molecule's loss from a layer of CF₃C₂H₄SH [3,3,3-trifluoropropanethiol] on each surface, by heat", "what_changes": "the surface"}, {"series": "Selective deposition: a molecule's loss from a layer of each inhibitor on bare Ru(0001), by heat", "what_changes": "the inhibitor"}], "method": {"slab": "The slab was cut from the bulk crystal, with 4 atomic layers. The lowest 2 are held at the bulk's places. Its pattern was then repeated in a wider cell. It carries a layer of C₃H₄SF₃ from CF₃C₂H₄SH, held by S–Ru bonds (CF₃C₂H₄SH → C₃H₄SF₃* + ½ H₂), with 9 in the cell, or 5.7 per nm². Learned potentials proposed that packing, and it's full by our own criterion. For each sort of loss up to three molecules were tried, from the half that the potential finds better held (or the nearest pairs, for a disulfide), and the easiest is given. A weaker one may go sooner, and the last ones later. For this record DFT relaxed all but the 50 held atoms of the slab's 199 (Ru₁₀₀C₂₇H₃₆S₉F₂₇), in a periodic cell of 13.49 by 13.49 Å at 120° (1.57 nm²) that is 30 Å high.", "dft": "Plane-wave PAW DFT, with a cutoff of 570 eV (around which the plane waves fade out), a 2×2 mesh of k-points shifted from Γ by 0.5 and 0.5 of a step, Gaussian smearing of 0.2 eV and a dipole correction. Each gas is one molecule in a box, at the same cutoff. Structures were converged on r²SCAN+rVV10's own forces, to 0.03 eV/Å unless a doubt says otherwise, by our optimiser, in which a learned potential only chooses the next point. Each energy is then a single point with a search for lower electronic states, magnetic ones included. The values in optB88-vdW, rev-vdW-DF2 and RPBE are such single points on r²SCAN+rVV10's structures, and not those methods' own minima or saddles. RPBE has no dispersion term, so can put a state that dispersion binds, as it does a large adsorbed molecule, far too high.", "search_for_reactions": "The sorts of reaction were chosen by rule, from the molecule's groups and the face's sites. Each was searched with the potential PET-MAD (PET-MAD-S 1.6, learned from r²SCAN without spin), with D3(BJ) added, from many conformers at a few sites of each kind, by climbing from half-made bonds and by driving them. DFT followed the likeliest paths of the likeliest sorts, going by their tops and by how firmly their products are held. A product is its own path's, and a lower one may lie at another site. A saddle has a negative curvature in DFT, and was followed down on both sides. No barrier was searched for between the layer and a path's own start. A lower path, or another reaction altogether, may exist.", "warnings": "The optimiser's points go through the program's interface for dynamics, which can warn of a trajectory's energy whenever the search jumps to an unrelated structure. A real change of electronic state at a given structure shows against its single point, and is then listed as a doubt.", "states": "All of these are r²SCAN+rVV10's, unless a key names another method. An atom's number is its place in the cell, and a bonded neighbour is any atom within about 1.3 times the sum of the covalent radii, which at a saddle can be a mere contact. Energies count from the surface before the step, with any arriving gas far away. An imaginary wavenumber is from DFT's curvature along a direction that the optimiser's model gave, so its size is a lower limit. The dipole is the whole cell's, and is positive where its positive end is on top. Lists of vibrations hold the other atoms still, and so can give a smaller imaginary one. Positions are those of the molecule and the atoms that hold it, with the vacuum along +z."}, "known_errors": ["This method's transition states missed our check against measurements: r²SCAN+rVV10 put 18 of 19, mostly of small molecules on silicon and metals, lower against the gas than experiments do, and was off by 0.38 eV on average (76% of their mean size, or 3.7 decades in a rate at 250 °C), and rev-vdW-DF2 by 0.30 eV (59%). A second check judged r²SCAN+rVV10's mean errors by pass marks that we fixed beforehand. Its measurements are mostly of small molecules, and its desorptions mostly of weakly bound ones, near 200 K. The 55 free-energy barriers to desorption from metals were 22% off, mostly too high, which passes, but is no better than guessing one value for all (rev-vdW-DF2 was 30% off, mostly too low, and misses). Without Au and Ag r²SCAN+rVV10's error is 32%, which would miss. The 31 on bare oxides and graphite were 18% off, which passes (rev-vdW-DF2 was 29% off, and misses). The 20 prefactors of desorption were 1.5 decades off, mostly too high, which only just passes, but is no better than guessing one value for all. The 16 free-energy barriers to a first reaction on metals were 26% off, mostly too low, which misses (rev-vdW-DF2 was 26% off, mostly too low, and misses). The 14 free-energy barriers to a layer's decomposition on metals were 51% off, mostly too high, which misses, and is no better than guessing one value for all (rev-vdW-DF2 was 50% off, and misses). The worst was four times too high, in a perfect layer that left its fragments no free site, and 3 more layers gave no value. The 10 chances that a precursor reacts at a collision were 4.2 decades off, too high in 8, which misses, and is no better than guessing one value for all (rev-vdW-DF2 was 4.0 decades off, too high in 8, and misses). About half of those references are our estimates from the dose that saturates a face, whereas the calculation is for its best site. The 12 chances that H₂ or CH₄ reacts at a collision with a metal were 1.6 decades off, too high in 12, which passes (rev-vdW-DF2 was 1.0 decades off, too high in 10, and passes). The 43 full layers' densities were 27% off, which misses. On metals the outcome was right for 42 of 43 molecules that react on heating, and 18 of 27 that leave whole, which misses. Another 5 of its slowest cases hadn't ended. No rate was checked for a precursor of Mo, Ru or Hf, on a native oxide, or for any precursor on a layer.", "Outside the rates, energies are electronic ones, extrapolated to no smearing, with no zero-point, thermal or entropy terms and no spin–orbit coupling. They hold for this slab and coverage, and the slab's size wasn't varied for this case.", "The layer is one small, perfect patch, and its neighbours' rearranging adds noise to every energy. A molecule beside a gap, a step or an earlier loss may go much sooner. One that has made further bonds to the face or to its neighbours, which this layer leaves out, may go much later.", "These are calculated steps on ideal slabs, and no forecast of whether or where a film grows, even where the methods agree. A rule that we built on such steps called 22 of 50 published cases of selective deposition rightly (44%), where always saying “no selectivity” gets 25."], "doubts": ["Some of these results are doubtful; see the notes after them."], "reactions": [{"sort": "S–C scission", "equation": "C₃H₄F₃S* → C₃H₄F₃* + S*", "reacting_bonds": {"where_the_path's_search_began": "with the C brought to a Ru atom bonded to nine Ru and one S, for the third molecule that was tried", "bonds_to_break": ["S118–C117"], "pairs_that_the_search_drew_together": ["C117–Ru86"]}, "outcome": "One saddle was found on the path.", "values": [{"quantity": "energy of the highest saddle, from the surface before it", "eV": {"optB88-vdW": 0.8, "rev-vdW-DF2": 0.82, "RPBE": 1.03}}, {"quantity": "reaction energy with all the products on the surface, from the surface before it", "eV": {"optB88-vdW": 0.33, "rev-vdW-DF2": 0.36, "RPBE": 0.72}}], "states": [{"state": "the path's start", "is": "a minimum", "energy_eV": 0.0, "lengths_Å": {"S118–C117": 1.85, "C117–Ru86": 3.42}}, {"state": "the saddle", "is": "a saddle", "lengths_Å": {"S118–C117": 2.39, "C117–Ru86": 2.69}, "imaginary_wavenumber_per_cm": 183, "bonded_neighbours_Å": {"Ru86": "S118 2.32, 9 Ru at 2.65 to 2.78", "C117": "H121 1.09, H122 1.09, C116 1.52", "S118": "Ru81 2.25, Ru82 2.26, Ru86 2.32"}, "bader_charges_e": {"Ru86": 0.12, "C117": -0.14, "S118": -0.43}, "work_function_eV": 5.35, "dipole_e_Å": -0.2}, {"state": "the path's end", "is": "a minimum", "lengths_Å": {"S118–C117": 2.81, "C117–Ru86": 2.19}, "bonded_neighbours_Å": {"Ru86": "C117 2.19, S118 2.36, 9 Ru at 2.68 to 2.93", "C117": "H121 1.09, H122 1.09, C116 1.53, Ru86 2.19", "S118": "Ru81 2.22, Ru82 2.28, Ru86 2.36"}, "bader_charges_e": {"Ru86": 0.22, "C117": -0.16, "S118": -0.49}, "work_function_eV": 5.44, "dipole_e_Å": -0.27}], "vibrations_at_its_top": {"method": "r²SCAN+rVV10, harmonic, with imaginary wavenumbers written as negative", "moving_atoms": "C2H4RuS", "zero_point_energy_less_the_reactants_eV": -0.07, "wavenumbers_per_cm": [3165, 3105, 3067, 3029, 1449, 1431, 1329, 1286, 1106, 1034, 935, 802, 769, 595, 403, 379, 271, 255, 238, 200, 165, 156, 131, -158]}, "positions_Å": {"the saddle": "Ru81 10.81 3.09 12.29; Ru82 8.06 3.08 12.31; Ru86 9.43 5.46 12.54; C116 9.08 4.95 16.39; C117 9.66 5.70 15.21; S118 9.46 3.65 13.99; H121 10.74 5.77 15.21; H122 9.18 6.65 14.99", "the path's end": "Ru81 10.81 3.10 12.25; Ru82 8.09 3.10 12.32; Ru86 9.40 5.47 12.67; C116 8.47 5.60 15.75; C117 9.39 6.26 14.72; S118 9.54 3.54 14.02; H121 10.43 6.09 14.98; H122 9.23 7.34 14.71"}}, {"sort": "loss of an alkene", "equation": "C₃H₄F₃S* → C₃H₃F₃ + SH*", "reacting_bonds": {"where_the_path's_search_began": "with a hydrogen going to an S atom bonded to one C and three Ru, for the third molecule that was tried", "bonds_to_form": ["H120–S118"], "bonds_to_break": ["S118–C117", "C116–H120"]}, "outcome": "Two saddles were found on the path.", "values": [{"quantity": "energy of the highest saddle, from the surface before it", "eV": {"r²SCAN+rVV10": 2.03, "optB88-vdW": 1.94, "rev-vdW-DF2": 1.92, "RPBE": 2.16}, "agreement": "The slab's 3 methods with dispersion agree on the sign, and span 0.11 eV, or 5% of r²SCAN+rVV10's value. RPBE, without dispersion, has the same sign as r²SCAN+rVV10."}, {"quantity": "reaction energy with all the products on the surface, from the surface before it", "eV": {"r²SCAN+rVV10": 1.47, "optB88-vdW": 1.31, "rev-vdW-DF2": 1.29, "RPBE": 0.64}, "agreement": "The slab's 3 methods with dispersion agree on the sign, and span 0.18 eV, or 12% of r²SCAN+rVV10's value. RPBE, without dispersion, has the same sign as r²SCAN+rVV10."}, {"quantity": "reaction energy with the by-product in the gas, from the surface before it", "eV": {"r²SCAN+rVV10": 1.8, "optB88-vdW": 1.73, "rev-vdW-DF2": 1.51, "RPBE": 0.15}, "agreement": "The slab's 3 methods with dispersion agree on the sign, and span 0.29 eV, or 16% of r²SCAN+rVV10's value. RPBE, without dispersion, has the same sign as r²SCAN+rVV10."}, {"quantity": "desorption energy of the by-product, which includes the surface's relaxation afterwards, with no barrier searched for", "eV": {"r²SCAN+rVV10": 0.33, "rev-vdW-DF2": 0.22, "RPBE": -0.49}}], "notes": ["Where two minima follow each other on the path, the saddle between them wasn't located. They can differ in conformation or in bonding."], "states": [{"state": "saddle 2", "is": "a saddle", "energy_eV": 2.03, "lengths_Å": {"H120–S118": 1.5, "S118–C117": 3.05, "C116–H120": 1.56}, "angles_deg": {"C117–S118–H120": 43, "C116–H120–S118": 147}, "imaginary_wavenumber_per_cm": 721, "bonded_neighbours_Å": {"C116": "H119 1.08, C117 1.36, C113 1.50", "C117": "H122 1.08, H121 1.09, C116 1.36", "S118": "H120 1.50, Ru81 2.27, Ru82 2.30, Ru86 2.32", "H120": "S118 1.50"}, "bader_charges_e": {"C116": -0.05, "C117": -0.05, "S118": -0.53, "H120": 0.15}, "work_function_eV": 5.29, "dipole_e_Å": -0.15}, {"state": "the path's end", "is": "a minimum", "energy_eV": 1.47, "lengths_Å": {"H120–S118": 1.38, "S118–C117": 4.21, "C116–H120": 3.86}, "bonded_neighbours_Å": {"C116": "H119 1.08, C117 1.32, C113 1.49", "C117": "H121 1.08, H122 1.08, C116 1.32", "S118": "H120 1.38, Ru82 2.33, Ru81 2.34, Ru86 2.35", "H120": "S118 1.38"}, "bader_charges_e": {"C116": 0.01, "C117": -0.01, "S118": -0.44, "H120": 0.02}, "work_function_eV": 5.36, "dipole_e_Å": -0.21}, {"state": "the surface after the step", "is": "a minimum", "lengths_Å": {"H120–S118": 1.37}, "bonded_neighbours_Å": {"S118": "H120 1.37, Ru82 2.33, Ru86 2.34, Ru81 2.35", "H120": "S118 1.37"}, "bader_charges_e": {"S118": -0.43, "H120": 0.01}, "work_function_eV": 5.15, "dipole_e_Å": -0.03}]}], "rates": {"about": "Rates are by transition-state theory, from each named method's energies on r²SCAN+rVV10's structures, with a value for each temperature. The spread is the range of the methods' logarithms. rev-vdW-DF2 and optB88-vdW are close kin, so their agreement shows little. Gases are ideal, with their translation, rigid rotation, symmetry number and spin. Calculated vibrations are r²SCAN+rVV10's harmonic ones, of the whole molecule and of the surface's light atoms that it engages. A small imaginary one counts as real, and any under 50 cm⁻¹ is raised to that. Estimated vibrations come from a rule of ours, which turns a gas's rigid motions into soft vibrations and is fitted to calculated ones, so their prefactors are only typical ones. On 919 calculated states, most of them outside that fit, it misses the free energy's thermal part by 12% on average (about 13-fold in a rate at 280 °C), and by far more with bulky ligands, so it's shifted to match a like calculated state where there is one. Every site is taken to cover 0.2 nm², to match the calculated one, to ignore its neighbours and to trap each molecule that strikes it while it's empty. Desorption follows from that by detailed balance. “At once” marks a constant over kT/h, about 10¹³ s⁻¹, where this theory fails and no spread is given. A reaction's rate is how fast an unreacted site is converted for good, if that were its only reaction. A product can fall back until its by-product leaves, or until a further step uses it up, which is assumed to take a second. Only the time that a site spends unreacted is counted, so a rate can exceed that step's. A layer's group that leaves as a molecule counts as lost only once it's in the gas. Tunnelling, other conformers and a weakly bound molecule's free gliding are left out, so the spread isn't the whole error. These are single steps on an ideal face, and not rates of growth.", "celsius": [150, 250, 350, 450], "reactions": [{"equation": "C₃H₄F₃S* → C₃H₄F₃* + S*", "note": "By r²SCAN+rVV10 at 150 °C its product mostly falls back, so its rate rests on the assumed further step, and would be higher if that is quicker, as when its parts move apart on the metal or one of them desorbs.", "vibrations": "calculated and estimated", "over_its_transition_state": {"log10_prefactor_per_second_at_250_C": 13.2, "arrhenius_activation_energy_eV_at_250_C": {"r²SCAN+rVV10": 0.88, "rev-vdW-DF2": 0.78, "optB88-vdW": 0.76}, "log10_rate_constant_per_second": {"rev-vdW-DF2": [3.8, 5.6, 6.8, 7.7], "optB88-vdW": [4.1, 5.8, 7.9]}}, "log10_reverse_rate_constant_per_second": {"rev-vdW-DF2": [7.4, 8.6, 9.4, 10.0], "optB88-vdW": [7.4, 8.5, 9.3, 9.9]}, "log10_rate_of_first_reaching_its_product_per_site_per_second": {"rev-vdW-DF2": [3.8, 5.6, 6.8, 7.7], "optB88-vdW": [4.1, 5.8, 7.9]}, "log10_rate_per_site_per_second_if_it_were_the_only_reaction": {"rev-vdW-DF2": [-2.5, -2.2], "optB88-vdW": [-3.3, -2.3, -2.1]}}, {"equation": "C₃H₄F₃S* → C₃H₃F₃ + SH*", "vibrations": "estimated", "over_its_transition_state": {"log10_prefactor_per_second_at_250_C": 13.2, "arrhenius_activation_energy_eV_at_250_C": {"r²SCAN+rVV10": 1.94, "rev-vdW-DF2": 1.83, "optB88-vdW": 1.85}, "log10_rate_constant_per_second": {"r²SCAN+rVV10": [-9.9, -5.5, -2.5, -0.3], "rev-vdW-DF2": [-8.6, -4.5, -1.6, 0.4], "optB88-vdW": [-8.9, -1.8, 0.3]}}, "log10_reverse_rate_constant_per_second": {"r²SCAN+rVV10": [8.2], "rev-vdW-DF2": [6.0, 7.5, 8.4], "optB88-vdW": [7.5, 8.4]}, "desorption_of_its_by_product": "at once", "log10_rate_per_site_per_second_if_it_were_the_only_reaction": {"r²SCAN+rVV10": [-9.9, -5.5, -2.5, -0.3], "rev-vdW-DF2": [-8.6, -4.5, -1.6, 0.4], "optB88-vdW": [-8.9, -1.8, 0.3]}}]}, "notes_on_the_results": {"doubts": ["The layer is crowded, in that its weakest molecule gains 1.0 eV less than a lone one in r²SCAN+rVV10. Any one molecule's loss can relieve that, so a fast loss may only thin the layer.", "In C₃H₄F₃S* → C₃H₄F₃* + S* nothing was followed to the gas. Its products lie where the path ended, which may be far above their lowest places. So the molecule may decompose nearly as fast as it crosses that top."]}, "run_times": ["r²SCAN+rVV10 relaxation, with the learned potential PET-MAD choosing the steps, 2 runs (190 to 199 atoms): 234 to 834 s each on 16 vCPUs (AMD EPYC, Intel Xeon).", "a run of the DFT code that needed more memory, 11 runs (199 atoms): 931 to 3,193 s each on 16 vCPUs (AMD EPYC, Intel Xeon).", "r²SCAN+rVV10 single point, with a search for lower electronic states, 10 runs (199 atoms): 1,206 to 3,726 s each on 32 vCPUs (AMD EPYC, Intel Xeon).", "search for the step's paths with the learned potential PET-MAD and D3(BJ), 2 runs (199 atoms): 2,729 to 7,359 s each on 32 vCPUs (AMD EPYC).", "r²SCAN+rVV10 search for saddles and their ends in the DFT code, with the learned potential PET-MAD choosing the steps, 2 runs (199 atoms): 5,922 to 9,080 s each on 16 vCPUs (AMD EPYC, Intel Xeon).", "rev-vdW-DF2 single point, with a search for lower electronic states (199 atoms): 1,523 s on 16 vCPUs (AMD EPYC).", "optB88-vdW single point, with a search for lower electronic states (199 atoms): 1,591 s on 16 vCPUs (AMD EPYC).", "RPBE single point, with a search for lower electronic states (199 atoms): 2,398 s on 16 vCPUs (Intel Xeon).", "rev-vdW-DF2 single points on 2 structures in the DFT code, with a search for lower electronic states (199 atoms): 4,312 s on 16 vCPUs (Intel Xeon).", "optB88-vdW single points on 2 structures in the DFT code, with a search for lower electronic states (199 atoms): 5,579 s on 16 vCPUs (Intel Xeon).", "RPBE single points on 2 structures in the DFT code, with a search for lower electronic states (199 atoms): 7,669 s on 16 vCPUs (Intel Xeon).", "r²SCAN+rVV10 single point, with a search for lower electronic states (190 atoms): 4,843 s on 16 vCPUs (Intel Xeon).", "r²SCAN+rVV10 relaxation of a molecule in the DFT code, with the learned potential PET-MAD choosing the steps (9 atoms): 31 s on 8 vCPUs (AMD EPYC).", "r²SCAN+rVV10 single point of a molecule in the DFT code, with a search for lower electronic states (9 atoms): 42 s on 8 vCPUs (AMD EPYC).", "rev-vdW-DF2 single point of a molecule in the DFT code, with a search for lower electronic states (9 atoms): 69 s on 8 vCPUs (Intel Xeon).", "optB88-vdW single point of a molecule in the DFT code, with a search for lower electronic states (9 atoms): 69 s on 8 vCPUs (Intel Xeon).", "RPBE single point of a molecule in the DFT code, with a search for lower electronic states (9 atoms): 38 s on 8 vCPUs (Intel Xeon).", "rev-vdW-DF2 single points on 4 structures in the DFT code, with a search for lower electronic states (199 atoms): 8,380 s on 16 vCPUs (Intel Xeon).", "optB88-vdW single points on 4 structures in the DFT code, with a search for lower electronic states (199 atoms): 3,812 s on 32 vCPUs (Intel Xeon).", "RPBE single points on 4 structures in the DFT code, with a search for lower electronic states (199 atoms): 5,982 s on 16 vCPUs (AMD EPYC).", "r²SCAN+rVV10 force constants by finite differences in the DFT code, 2 runs (199 atoms): 5,572 to 8,333 s each on 16 vCPUs (AMD EPYC, Intel Xeon)."]}